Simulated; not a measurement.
{"material": "amorphous InGaZnO₄", "defect": "Ru in place of In", "method": "These results are calculated by density functional theory, in the hybrid HSE06 unless a key names another functional. The film is modelled by 6 periodic cells, with no surface, which were chosen from 8 for a low energy and a wide gap. First the learned potential PET-MAD-S 1.6 quenched them from the melt at about 60 K/ps, with springs to keep hot anions from pairing. r²SCAN then aged each by keeping whichever of over 100 local disturbances lowered it, and r²SCAN+rVV10 relaxed it to zero stress. Plain r²SCAN then relaxed its atoms once more. Each site is a random In atom of a cell. The film only relaxes about the defect, and isn't melted or annealed with it, so an impurity that was there during growth may be bonded otherwise. Our plane-wave PAW DFT code relaxed each charge at fixed volume and spin, first in r²SCAN (500 eV) from distorted starts and from the neighbouring charges' structures, and then in HSE06 (450 eV) from the best of those, at the k-point (¼, ¼, ¼), with Γ too for the band edges. Spin–orbit coupling and zero-point motion are left out. Charged cells have Kumagai and Oba's correction, and vertical levels that of Gake et al., both in our own code, with the film's dielectric constants from perturbation theory in r²SCAN, at Γ in one to three of its cells.", "known_error": "In our tests, mostly on vacancies, H and main-group guests in oxides and nitrides, a site's thermodynamic level in HSE06 moved by 0.05 eV in VASP at the same structures (root mean square), by 0.2 in a cell four times as large, and by 0.2 with 60% more starts, which moved a mean of six sites by 0.1. Most hardly moved, and a few by 1 eV or more. Those starts moved HSE06's vertical levels by 0.4 eV, and formation energies in both HSE06 and r²SCAN by 0.2, apart from two sites in Si₃N₄. Where we compared them, HSE06's gaps of such cells lay from about 1.5 eV under measured ones (SiO₂ and AlN) to about 1 over (Nb₂O₅), so whether a level near an edge is in a real film's gap isn't settled.", "check_against_measurements": "In HSE06, eleven vertical levels in amorphous oxides were 0.9 eV from measured absorption, photoemission and detrapping energies (root mean square), which misses our bar of 0.6, though an absorption also has the attraction that these leave out. The error in a change was 1.2 eV, against 2.1 for predicting none. HSE06's thermodynamic levels in two silicate glasses failed against redox potentials in melts: under 80% of pairs were in order, and changes were worse than predicting none. A melt compensates each charge and these cells don't, and the errors follow the defect's charge, by about 1 eV for each unit.", "definitions": "A level is the Fermi level at which two relaxed charges are equal in energy, whatever barrier lies between them. A vertical level keeps the atoms of its first charge, and has no attraction between electron and hole. Each method's edges are its own highest filled and lowest empty levels of the same cell with nothing added. They can be tail states, and they and the film's own traps can lie on the miscoordinated atoms that a fast quench leaves. U is the level at which a charge gains an electron less that at which it loses one. It is given only at sites where every carrier is on or beside the defect, and the spin on the Ru changes in both steps with no bond between anions made or broken, so its mean needn't be the difference of the mean levels. A carrier counts as spread if under about half of it lies in a sphere of 15 atoms' volume. So small a cell can't hold a shallow, hydrogen-like state. A state with no unpaired electron is spin-restricted. Each method has its own state of each charge, which is the lowest that it found, except that one with a spread carrier has to be 0.7 eV lower to count, and one with a carrier trapped elsewhere 0.5 eV. Charges that weren't tried can be lower, as the film itself can trap further carriers. A bond is any contact within 0.45 Å of the covalent radii's sum that no third atom bridges at over 80°. Formation energies have the Fermi level at the method's own valence edge, and exchange atoms with hcp Ru and tetragonal In. They leave out what the glass itself gained, where undoing the defect shows a gain. If the Ru held all the change, its formal valence would be the charge plus 3.", "charges_tried": ["+3", "+2", "+1", "0", "−1"], "sites": 6, "levels": [{"charges": "+3/+2", "above_valence_edge_in_hse06_ev": {"mean": 0.21, "standard_deviation": 0.44, "sites": 6}, "below_conduction_edge_in_hse06_ev": {"mean": 2.48, "standard_deviation": 0.4, "sites": 6}, "above_valence_edge_by_site_in_hse06_ev": [0.23, 0.09, 0.03, -0.04, -0.12, 1.07], "above_valence_edge_in_r2scan_ev": {"mean": -0.36, "standard_deviation": 0.28, "sites": 6}, "notes_on_hse06": ["At 2 of the 6 sites it lies below the valence edge, so charge +3 is at best metastable."]}, {"charges": "+2/+1", "above_valence_edge_in_hse06_ev": {"mean": 1.31, "standard_deviation": 0.22, "sites": 6}, "below_conduction_edge_in_hse06_ev": {"mean": 1.38, "standard_deviation": 0.2, "sites": 6}, "above_valence_edge_by_site_in_hse06_ev": [1.2, 1.51, 1.11, 1.45, 1.03, 1.56], "above_valence_edge_in_r2scan_ev": {"mean": 0.76, "standard_deviation": 0.22, "sites": 6}}, {"charges": "+1/0", "above_valence_edge_in_hse06_ev": {"mean": 2.32, "standard_deviation": 0.12, "sites": 6}, "below_conduction_edge_in_hse06_ev": {"mean": 0.37, "standard_deviation": 0.18, "sites": 6}, "above_valence_edge_by_site_in_hse06_ev": [2.34, 2.5, 2.16, 2.4, 2.32, 2.23], "above_valence_edge_in_r2scan_ev": {"mean": 1.62, "standard_deviation": 0.12, "sites": 6}}, {"charges": "0/−1", "above_valence_edge_in_hse06_ev": {"mean": 3.66, "standard_deviation": 0.42, "sites": 6}, "below_conduction_edge_in_hse06_ev": {"mean": -0.97, "standard_deviation": 0.32, "sites": 6}, "above_valence_edge_by_site_in_hse06_ev": [3.92, 3.37, 3.99, 3.69, 2.98, 4.03], "above_valence_edge_in_r2scan_ev": {"mean": 2.71, "standard_deviation": 0.34, "sites": 6}, "notes_on_hse06": ["At all 6 sites it lies above the conduction edge, so charge −1 is at best metastable."]}], "vertical_levels": [{"from_charge": "+3", "to_charge": "+2", "above_valence_edge_in_hse06_ev": {"mean": 1.24, "standard_deviation": 0.48, "sites": 6}, "below_conduction_edge_in_hse06_ev": {"mean": 1.45, "standard_deviation": 0.45, "sites": 6}, "above_valence_edge_by_site_in_hse06_ev": [1.17, 1.18, 1.04, 0.93, 0.93, 2.2]}, {"from_charge": "+2", "to_charge": "+3", "above_valence_edge_in_hse06_ev": {"mean": -0.66, "standard_deviation": 0.14, "sites": 2}, "below_conduction_edge_in_hse06_ev": {"mean": 3.35, "standard_deviation": 0.03, "sites": 2}, "above_valence_edge_by_site_in_hse06_ev": [null, -0.76, null, null, null, -0.57], "notes_on_hse06": ["At 4 of the 6 sites there is no value, as a carrier lay away from the defect, the orbital nearest the gap wasn't the defect's, the changed state wasn't found on it, or a calculation failed. The mean leaves such sites out.", "At 2 of the 6 sites it lies within the valence band."]}, {"from_charge": "+2", "to_charge": "+1", "above_valence_edge_in_hse06_ev": {"mean": 2.22, "standard_deviation": 0.28, "sites": 6}, "below_conduction_edge_in_hse06_ev": {"mean": 0.47, "standard_deviation": 0.24, "sites": 6}, "above_valence_edge_by_site_in_hse06_ev": [2.03, 2.33, 2.03, 2.4, 1.91, 2.63]}, {"from_charge": "+1", "to_charge": "+2", "above_valence_edge_in_hse06_ev": {"mean": 0.41, "standard_deviation": 0.18, "sites": 6}, "below_conduction_edge_in_hse06_ev": {"mean": 2.28, "standard_deviation": 0.17, "sites": 6}, "above_valence_edge_by_site_in_hse06_ev": [0.41, 0.59, 0.18, 0.51, 0.2, 0.58]}, {"from_charge": "+1", "to_charge": "0", "above_valence_edge_in_hse06_ev": {"mean": 3.15, "standard_deviation": 0.03, "sites": 3}, "below_conduction_edge_in_hse06_ev": {"mean": -0.39, "standard_deviation": 0.07, "sites": 3}, "above_valence_edge_by_site_in_hse06_ev": [3.12, null, 3.18, 3.14, null, null], "notes_on_hse06": ["At 3 of the 6 sites it lies within the conduction band.", "At 3 of the 6 sites there is no value, as a carrier lay away from the defect, the orbital nearest the gap wasn't the defect's, the changed state wasn't found on it, or a calculation failed. The mean leaves such sites out."]}, {"from_charge": "0", "to_charge": "+1", "above_valence_edge_in_hse06_ev": {"mean": 1.38, "standard_deviation": 0.19, "sites": 6}, "below_conduction_edge_in_hse06_ev": {"mean": 1.31, "standard_deviation": 0.2, "sites": 6}, "above_valence_edge_by_site_in_hse06_ev": [1.54, 1.32, 1.14, 1.64, 1.43, 1.22]}, {"from_charge": "−1", "to_charge": "0", "above_valence_edge_in_hse06_ev": {"mean": 2.65, "standard_deviation": 0.41, "sites": 6}, "below_conduction_edge_in_hse06_ev": {"mean": 0.04, "standard_deviation": 0.32, "sites": 6}, "above_valence_edge_by_site_in_hse06_ev": [3.0, 2.44, 3.02, 2.73, 1.94, 2.77], "notes_on_hse06": ["At 2 of the 6 sites it lies within the conduction band."]}], "u_by_charge_in_hse06_ev": {"+2": {"mean": 1.1, "standard_deviation": 0.36, "sites": 6}, "+1": {"mean": 1.01, "standard_deviation": 0.21, "sites": 6}, "0": {"mean": 1.34, "standard_deviation": 0.49, "sites": 6}}, "states_in_hse06": [{"charge": "+3", "sites_by_where_its_carriers_lie": {"on or beside the defect": 6}, "sites_where_it_is_the_lowest_of_the_charges_tried_somewhere_in_the_gap": 4, "sites_by_unpaired_electrons": {"2": 6}, "sites_by_element_with_most_spin": {"Ru": 6}, "spin_on_the_added_Ru_where_the_state_has_unpaired_electrons": {"mean": 1.26, "standard_deviation": 0.04, "sites": 6}, "bonds_of_the_added_Ru": {"O": {"mean_number": 5.5, "mean_length_angstrom": 1.9}}, "formation_energy_in_r2scan_ev": {"mean": 1.02, "standard_deviation": 0.51, "sites": 6}}, {"charge": "+2", "sites_by_where_its_carriers_lie": {"on or beside the defect": 6}, "sites_where_it_is_the_lowest_of_the_charges_tried_somewhere_in_the_gap": 6, "sites_by_unpaired_electrons": {"3": 6}, "sites_by_element_with_most_spin": {"Ru": 6}, "spin_on_the_added_Ru_where_the_state_has_unpaired_electrons": {"mean": 2.01, "standard_deviation": 0.04, "sites": 6}, "bonds_of_the_added_Ru": {"O": {"mean_number": 5.7, "mean_length_angstrom": 1.95}}, "formation_energy_in_r2scan_ev": {"mean": 0.67, "standard_deviation": 0.32, "sites": 6}}, {"charge": "+1", "sites_by_where_its_carriers_lie": {"on or beside the defect": 6}, "sites_where_it_is_the_lowest_of_the_charges_tried_somewhere_in_the_gap": 6, "sites_by_unpaired_electrons": {"2": 6}, "sites_by_element_with_most_spin": {"Ru": 6}, "spin_on_the_added_Ru_where_the_state_has_unpaired_electrons": {"mean": 1.48, "standard_deviation": 0.04, "sites": 6}, "bonds_of_the_added_Ru": {"O": {"mean_number": 5.7, "mean_length_angstrom": 2.01}}, "formation_energy_in_r2scan_ev": {"mean": 1.43, "standard_deviation": 0.18, "sites": 6}}, {"charge": "0", "sites_by_where_its_carriers_lie": {"on or beside the defect": 6}, "sites_where_it_is_the_lowest_of_the_charges_tried_somewhere_in_the_gap": 6, "sites_by_unpaired_electrons": {"1": 4, "3": 2}, "sites_by_element_with_most_spin": {"Ru": 6}, "spin_on_the_added_Ru_where_the_state_has_unpaired_electrons": {"mean": 1.34, "standard_deviation": 0.8, "sites": 6}, "bonds_of_the_added_Ru": {"O": {"mean_number": 5.7, "mean_length_angstrom": 2.09}}, "formation_energy_in_r2scan_ev": {"mean": 3.05, "standard_deviation": 0.19, "sites": 6}}, {"charge": "−1", "sites_by_where_its_carriers_lie": {"on or beside the defect": 6}, "sites_where_it_is_the_lowest_of_the_charges_tried_somewhere_in_the_gap": 0, "sites_by_unpaired_electrons": {"0": 5, "2": 1}, "sites_by_element_with_most_spin": {"Ru": 1}, "spin_on_the_added_Ru_where_the_state_has_unpaired_electrons": {"mean": 1.71, "sites": 1}, "bonds_of_the_added_Ru": {"O": {"mean_number": 5.5, "mean_length_angstrom": 2.16}}, "formation_energy_in_r2scan_ev": {"mean": 5.77, "standard_deviation": 0.22, "sites": 6}}], "film": {"cells": 6, "atoms_in_a_cell": {"Ga": 15, "In": 15, "O": 60, "Zn": 15}, "atoms_of_all_its_cells_by_number_of_bonds_in_r2scan": {"Ga": {"4": 48, "5": 37, "6": 5}, "In": {"5": 43, "6": 47}, "O": {"2": 1, "3": 147, "4": 210, "5": 2}, "Zn": {"3": 1, "4": 60, "5": 28, "6": 1}}, "density_in_r2scan_rvv10_g_per_cm3": 6.09, "static_dielectric_constant_in_r2scan": 12.78, "electronic_dielectric_constant_in_r2scan": 4.14, "gap_in_hse06_ev": 2.69, "gap_in_r2scan_ev": 1.5, "cells_found_to_trap_one_hole_stably_with_nothing_added_in_hse06": "6 of 6", "level_of_that_hole_above_valence_edge_in_hse06_ev": {"mean": 0.62, "standard_deviation": 0.11, "sites": 6}, "cells_found_to_trap_one_electron_stably_with_nothing_added_in_hse06": "0 of 6"}, "run_times": ["a batch of r²SCAN relaxations in our DFT code, 165 runs (105 atoms): 16 to 981 s each on 16 vCPUs (AMD EPYC, Intel Xeon).", "a batch of r²SCAN single points in our DFT code, 6 runs (105 atoms): 10 to 14 s each on 16 vCPUs (AMD EPYC).", "a batch of HSE06 relaxations in our DFT code, 51 runs (105 atoms): 73 to 1,614 s each on 16 vCPUs (AMD EPYC).", "a batch of HSE06 single points in our DFT code, 12 runs (105 atoms): 35 to 1,975 s each on 16 vCPUs (AMD EPYC)."]}